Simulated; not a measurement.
{"formula": "FeCr2IrO8", "space_group": "Cmmm", "property": "magnetic moments under pressure", "method": {"name": "r²SCAN+U (U = 2.5 eV on Fe and 1 eV on Cr), from cells of slightly less and more volume with the shape and atoms relaxed, at 0 K", "program": "dft", "known_error": "In our tests of r²SCAN on three strongly magnetic metals, the net moment's fall with pressure was within 12% of the measured one in two of them, but three times too small in YFe₂, and in 29 crystals whose d ln m/d ln V was 1 or more, another meta-GGA found no magnetic order in half, and typically differed by a factor of two in the rest."}, "notes": ["The values leave out spin–orbit coupling.", "The remaining notes are on the crystal's structure and ground state.", "The magnetic orders were compared without spin–orbit coupling, which is strong on Ir, and can change which is lowest.", "r²SCAN+U can choose the wrong magnetic order, or give one to a crystal that really has none."], "caution": "The crystal's structure or ground state is in some doubt; see the notes after the results.", "values": {"log_moment_slope_with_log_volume": 1.37, "hydrostatic_bulk_modulus_GPa": 220}, "structure": {"cell": {"a": 6.337, "b": 6.371, "c": 5.968}, "sites": [["Fe", "2a", 0, 0, 0], ["Cr", "4l", 0, 0.5, 0.2448], ["Ir", "2d", 0, 0, 0.5], ["O", "4g", 0.3093, 0, 0], ["O", "4h", 0.3037, 0, 0.5], ["O", "8n", 0, 0.2035, 0.2582]], "relaxed_in": "r²SCAN+U (U = 2.5 eV on Fe and 1 eV on Cr)", "starting_structure": "a calculated one from the Alexandria database"}, "ground_state": {"method": "r²SCAN+U", "program": "dft", "energy_above_hull_meV_per_atom": 40, "magnetic_order": "ferrimagnetic"}, "notes_on_the_results": {"notes": ["With 2% less and more volume (steps of 0.02 in ln V), and the shape and atoms relaxed, in the same magnetic order, the pressure changes by +4.61 and −4.18 GPa, which is a bulk modulus of 220 GPa. Each 1% of volume changes a by 0.40%, b by 0.37% and c by 0.23%.", "The integral of the spin density's size, which is 0.92 μB per atom, changes by −2.67% when squeezed and by +2.81% when stretched, so d ln m/d ln V is 1.37. The net moment changes by −0.092 and +0.116 μB per formula unit.", "The remaining notes are on the crystal's structure and ground state.", "The crystal comes out as a metal with its U, which suits insulators: a U favours moments, and an order of charges or orbitals that would open a gap can be missed."]}, "run_times": {"this_property": ["r²SCAN+U relaxation in a fixed cell, 6 runs (12 atoms, 720 k-points, spin-polarised): from 18 s (3 steps) to 49 s (1 step) on 16 vCPUs, summing to 3.7 min."]}}